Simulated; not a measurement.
{"material": "amorphous SiO₂/largely crystalline HfO₂ with an oxide layer of 50% Al and 50% Y", "family": "dipole layers between amorphous silica and largely crystalline hafnia", "design": {"dopant": "Y", "codopant": "Al", "share": 50}, "added_cations_1e14_per_cm2": {"Al": 3.63, "Y": 3.63}, "method": "Learned potentials made this structure. NEP89 quenched the two films, and PET-MAD relaxed them, and then, with every mass set to 25 u, melted the middle of the stack at 5000 K, held it at 3200 K for 4.5 ps, cooled it to 1400 K in 9 ps and then to 100 K, and relaxed it. r²SCAN at 500 eV (PAW, Γ point, dipole correction) then relaxed it for up to 12 steps, towards 0.12 eV/Å. Atoms tagged 0 stayed where the potentials put them, and those tagged 2 moved as one body. The undoped stacks' and crystalline oxides' values were calculated beforehand in the DFT code, with the same PAW files. A threshold shift is the vacuum step of a blank, which is the same stack with a layer of HfO₂, less this stack's.", "check_against_measurements": "This method missed its check: for six elements, differences between mean shifts were 0.32 V off, where 0.25 was allowed and predicting no change gives 0.44. That supports a large change's direction, and not its size. The other quantities are unchecked. Measured with Al alone, in other stacks: +40 mV for each 10¹⁴/cm² (Suarez-Segovia et al., IEEE Electron Device Letters), and +0.12 V for 0.56 nm of its oxide (Zheng et al., IEEE Transactions on Electron Devices, 2022). Measured with Y alone, in other stacks: −0.14 V for 0.1 nm of its oxide, and −0.22 V for 0.7 nm (Zheng et al., IEEE Transactions on Electron Devices, 2022).", "limits": "There is no silicon channel, gate metal or fixed charge, and the layer was put at the interface by hand. The potentials have no explicit long-range electrostatics. PET-MAD's energies favour large dipoles more than r²SCAN's do, so it probably exaggerates differences between layers. The slab's free faces can set its gap. The melt's height is fixed by an assumed volume for each oxide, which the added thickness mostly repeats.", "note": "This is one small glass. Its step scatters from glass to glass by 0.6 to 1.2 V, depending on the layer, so only the mean of many is a prediction. A state's shares are as the DFT code divides it among the atoms, and another division would give other shares.", "zero_of_the_shifts": "The blank only adds HfO₂ to HfO₂, which should shift nothing, yet its vacuum step lies 0.26 ± 0.05 V from that of the stack with no layer, for an unknown cause. So the zero of these shifts is unsure by about that much, and those from the blank were mostly more negative than the measured ones. This layer's mean shift is negative from the blank and positive from the stack with no layer, so the calculation doesn't show which way it moves a threshold.", "threshold_shift_of_all_cells_V": {"mean": -0.181, "standard_error": 0.07, "cells": 128, "mean_from_the_stack_with_no_layer": 0.084}, "r2SCAN": {"vacuum_step_hafnia_less_silica_eV": -1.66, "slab_gap_eV": 3.747, "highest_filled_state_shares": {"O": 0.92, "Si": 0.0, "Hf": 0.07, "Y": 0.0, "Al": 0.0}, "lowest_empty_state_shares": {"O": 0.41, "Si": 0.0, "Hf": 0.58, "Y": 0.01, "Al": 0.0}, "threshold_shift_V": -0.117, "largest_force_left_eV_per_angstrom": 0.115, "dopants": {"Al": {"effective_coordination_number": 4.18, "oxygen_bond_angstrom": 1.797, "share_of_its_oxygens_on_Si": 0.33, "share_of_its_oxygens_on_Hf": 0.67}, "Y": {"effective_coordination_number": 4.82, "oxygen_bond_angstrom": 2.233, "share_of_its_oxygens_on_Si": 0.31, "share_of_its_oxygens_on_Hf": 0.69}}, "Si_O_Si_bridges": 44, "oxygens_on_one_Si": 9, "O_O_bonds": 0}, "structure_from_the_learned_potentials": {"cell_angstrom": [10.5, 10.5, 29.0], "elements": "O O Si O Si Si Si O O O O Si O O O O O O O Si O Si O Si O Si Si O O Si O Si O O O O O Si O O Si O Si Si O O Si O O O O Si Si O O O Si O Si O O O O O O O O Si O Si Si O O O O O Hf O O Hf Hf Hf O O Hf O O O O O Hf O O Hf Hf Hf Hf O O O O O Hf O Hf O O O Hf O O O O O O O Hf Hf Hf Hf Hf O Hf Hf O O O O O O Hf O O Hf O O O Hf O O Hf O O O Y O O O O Al O O Y O O Al O Al O O Al Y O Y", "tags": "10101110010010010110101010010010010000111011101000000100111001110110001011212111111121122221121212111121122121122222111111212111111121111221111111111111111111111111", "positions_angstrom": [[3.627, 1.236, 9.804], [4.858, 1.587, 7.479], [5.091, 7.022, 9.336], [4.294, 5.002, 6.558], [0.301, 2.652, 11.504], [3.321, 1.588, 11.364], [1.758, 0.096, 15.956], [9.667, 4.363, 5.962], [8.791, 8.791, 8.105], [1.741, 1.974, 11.393], [9.619, 6.216, 7.625], [8.195, 3.984, 6.583], [4.441, 6.363, 10.67], [8.882, 0.385, 5.011], [7.023, 5.058, 6.227], [10.213, 3.37, 10.139], [2.601, 3.229, 5.746], [3.651, 0.228, 12.229], [7.491, 10.274, 11.002], [2.325, 1.642, 5.847], [10.001, 2.373, 18.079], [7.65, 1.052, 5.857], [3.15, 0.935, 15.752], [9.894, 7.629, 8.362], [5.704, 8.947, 12.284], [5.708, 5.776, 6.814], [1.197, 8.036, 6.086], [10.01, 6.271, 12.273], [0.794, 8.129, 7.683], [0.125, 5.529, 6.532], [6.036, 8.286, 9.778], [8.999, 10.402, 8.111], [2.305, 1.253, 7.45], [3.202, 8.14, 12.238], [0.942, 1.291, 5.104], [7.701, 0.554, 7.409], [5.988, 5.991, 8.402], [3.509, 1.893, 8.357], [4.342, 9.317, 14.389], [7.886, 7.642, 11.506], [3.579, 6.559, 12.046], [0.524, 9.231, 5.233], [6.804, 8.806, 11.121], [4.194, 9.31, 12.771], [1.736, 10.013, 17.467], [8.339, 3.732, 8.18], [0.823, 5.426, 12.76], [3.242, 3.494, 8.366], [4.696, 9.592, 6.923], [5.389, 7.23, 6.153], [7.774, 2.646, 5.804], [4.857, 0.524, 6.222], [4.173, 8.086, 6.83], [8.348, 5.188, 10.469], [3.883, 7.493, 8.324], [3.593, 0.827, 5.238], [8.65, 3.727, 9.776], [6.689, 8.081, 17.877], [9.015, 6.581, 11.03], [1.544, 5.079, 7.192], [6.196, 0.616, 5.323], [9.718, 1.484, 11.887], [7.812, 0.719, 17.841], [9.956, 7.311, 9.934], [0.556, 6.672, 5.465], [9.304, 0.581, 9.53], [1.011, 5.892, 14.315], [10.387, 0.167, 5.591], [2.803, 8.039, 5.97], [2.924, 4.26, 6.961], [8.5, 1.044, 10.873], [10.269, 0.291, 7.201], [5.094, 2.799, 20.649], [8.45, 1.025, 21.199], [6.081, 4.526, 22.166], [5.122, 9.818, 20.262], [1.806, 6.272, 23.142], [5.104, 6.294, 20.383], [4.256, 2.736, 11.925], [1.873, 6.185, 19.036], [7.476, 8.148, 15.87], [4.171, 2.762, 16.584], [8.796, 9.426, 14.874], [8.46, 7.938, 21.186], [9.491, 1.024, 22.92], [3.852, 6.561, 17.957], [0.764, 4.76, 17.915], [6.079, 1.025, 22.173], [8.277, 2.773, 23.267], [3.135, 8.024, 23.104], [6.969, 6.278, 21.547], [3.693, 4.528, 15.511], [4.501, 9.583, 17.072], [1.806, 9.769, 23.146], [3.917, 8.007, 21.176], [6.969, 2.775, 21.548], [1.606, 2.908, 19.212], [8.275, 6.268, 23.263], [8.505, 6.722, 14.888], [5.611, 4.129, 17.483], [1.747, 9.188, 15.117], [7.754, 2.855, 19.524], [9.493, 4.524, 22.907], [3.052, 1.124, 19.387], [7.229, 2.688, 17.614], [3.131, 1.022, 23.093], [0.054, 2.766, 22.204], [0.45, 4.181, 20.21], [6.969, 9.776, 21.551], [8.476, 4.61, 21.168], [2.656, 6.281, 21.252], [8.274, 9.77, 23.273], [0.053, 6.271, 22.207], [0.053, 9.77, 22.215], [6.078, 8.025, 22.174], [0.766, 4.519, 23.98], [4.028, 4.491, 21.234], [4.028, 1.112, 21.2], [6.04, 10.136, 18.25], [9.343, 4.735, 19.196], [1.619, 4.782, 16.095], [1.586, 6.775, 16.722], [9.491, 8.024, 22.916], [8.734, 7.976, 19.042], [3.133, 4.526, 23.092], [2.733, 9.812, 21.327], [10.148, 9.509, 19.218], [8.281, 4.488, 17.312], [5.434, 1.579, 17.764], [0.015, 3.749, 15.5], [5.728, 6.101, 18.102], [7.602, 9.703, 19.649], [0.766, 1.024, 23.989], [9.222, 0.82, 19.338], [0.445, 0.944, 15.647], [10.241, 6.62, 19.296], [3.026, 4.499, 19.41], [1.805, 2.771, 23.14], [0.765, 8.018, 23.987], [7.538, 6.16, 19.404], [1.704, 10.039, 19.406], [2.512, 8.118, 19.539], [0.622, 1.213, 19.991], [2.641, 2.793, 21.289], [10.491, 7.878, 15.279], [5.249, 1.868, 15.087], [8.346, 2.122, 15.764], [7.434, 1.133, 13.338], [9.11, 7.993, 17.053], [4.812, 0.12, 15.518], [7.765, 2.522, 10.544], [6.464, 4.387, 14.319], [8.494, 4.626, 15.139], [4.399, 6.144, 13.36], [2.298, 3.001, 17.18], [10.078, 2.252, 16.31], [6.573, 10.116, 15.787], [5.11, 5.414, 14.751], [5.684, 6.682, 15.928], [0.39, 3.852, 12.626], [7.921, 0.494, 14.861], [5.987, 2.593, 13.142], [2.168, 5.743, 11.92], [3.447, 7.943, 16.207]]}, "structure_after_r2SCAN": {"cell_angstrom": [10.5, 10.5, 29.0], "elements": "O O Si O Si Si Si O O O O Si O O O O O O O Si O Si O Si O Si Si O O Si O Si O O O O O Si O O Si O Si Si O O Si O O O O Si Si O O O Si O Si O O O O O O O O Si O Si Si O O O O O Hf O O Hf Hf Hf O O Hf O O O O O Hf O O Hf Hf Hf Hf O O O O O Hf O Hf O O O Hf O O O O O O O Hf Hf Hf Hf Hf O Hf Hf O O O O O O Hf O O Hf O O O Hf O O Hf O O O Y O O O O Al O O Y O O Al O Al O O Al Y O Y", "tags": "10101110010010010110101010010010010000111011101000000100111001110110001011212111111121122221121212111121122121122222111111212111111121111221111111111111111111111111", "positions_angstrom": [[3.712, 1.203, 9.766], [4.858, 1.587, 7.479], [5.07, 6.98, 9.31], [4.294, 5.002, 6.558], [0.321, 2.541, 11.399], [3.304, 1.594, 11.278], [1.643, 0.091, 15.607], [9.667, 4.363, 5.962], [8.791, 8.791, 8.105], [1.706, 1.762, 11.234], [9.619, 6.216, 7.625], [8.195, 3.984, 6.583], [4.443, 6.247, 10.612], [8.882, 0.385, 5.011], [7.023, 5.058, 6.227], [10.184, 3.293, 10.087], [2.601, 3.229, 5.746], [3.846, 0.314, 12.153], [7.573, 10.044, 10.844], [2.325, 1.642, 5.847], [9.757, 2.282, 17.629], [7.65, 1.052, 5.857], [3.065, 0.888, 15.406], [9.894, 7.629, 8.362], [5.735, 8.87, 12.243], [5.708, 5.776, 6.814], [1.197, 8.036, 6.086], [9.89, 6.07, 12.215], [0.794, 8.129, 7.683], [0.125, 5.529, 6.532], [5.986, 8.239, 9.736], [8.999, 10.402, 8.111], [2.305, 1.253, 7.45], [3.19, 8.242, 11.823], [0.942, 1.291, 5.104], [7.701, 0.554, 7.409], [5.988, 5.991, 8.402], [3.509, 1.893, 8.357], [4.177, 9.209, 14.148], [7.791, 7.455, 11.48], [3.453, 6.625, 11.844], [0.524, 9.231, 5.233], [6.808, 8.677, 11.055], [4.198, 9.285, 12.544], [1.508, 10.142, 17.151], [8.339, 3.732, 8.18], [0.813, 5.361, 12.571], [3.242, 3.494, 8.366], [4.696, 9.592, 6.923], [5.389, 7.23, 6.153], [7.774, 2.646, 5.804], [4.857, 0.524, 6.222], [4.173, 8.086, 6.83], [8.283, 5.088, 10.411], [3.883, 7.493, 8.324], [3.593, 0.827, 5.238], [8.614, 3.62, 9.76], [6.584, 8.115, 17.514], [8.947, 6.465, 10.955], [1.544, 5.079, 7.192], [6.196, 0.616, 5.323], [9.752, 1.436, 11.888], [7.606, 0.656, 17.456], [9.916, 7.264, 9.934], [0.556, 6.672, 5.465], [9.211, 0.624, 9.549], [1.031, 5.883, 14.097], [10.387, 0.167, 5.591], [2.803, 8.039, 5.97], [2.924, 4.26, 6.961], [8.389, 0.966, 11.044], [10.269, 0.291, 7.201], [4.902, 2.821, 20.307], [8.255, 1.047, 20.854], [5.886, 4.544, 21.823], [4.939, 9.838, 19.926], [1.611, 6.29, 22.799], [4.907, 6.303, 20.102], [4.093, 2.866, 11.805], [1.715, 6.23, 18.646], [7.374, 8.191, 15.515], [4.035, 2.697, 16.203], [8.759, 9.406, 14.476], [8.274, 7.936, 20.837], [9.296, 1.041, 22.577], [3.78, 6.569, 17.644], [0.607, 4.684, 17.614], [5.884, 1.043, 21.83], [8.082, 2.791, 22.924], [2.941, 8.042, 22.761], [6.774, 6.296, 21.204], [3.572, 4.48, 15.193], [4.421, 9.524, 16.7], [1.611, 9.787, 22.803], [3.724, 8.009, 20.849], [6.775, 2.792, 21.205], [1.426, 2.92, 18.874], [8.08, 6.286, 22.92], [8.39, 6.726, 14.605], [5.481, 4.08, 17.1], [1.644, 9.133, 14.861], [7.575, 2.841, 19.141], [9.298, 4.542, 22.564], [2.87, 1.128, 19.06], [7.095, 2.639, 17.218], [2.937, 1.04, 22.75], [-0.14, 2.784, 21.861], [0.171, 4.09, 19.866], [6.775, 9.794, 21.208], [8.261, 4.618, 20.824], [2.457, 6.31, 20.919], [8.08, 9.788, 22.93], [-0.141, 6.289, 21.864], [-0.142, 9.787, 21.872], [5.884, 8.043, 21.831], [0.571, 4.537, 23.637], [3.843, 4.524, 20.9], [3.825, 1.144, 20.869], [5.827, 10.12, 17.981], [9.141, 4.729, 18.842], [1.485, 4.703, 15.817], [1.488, 6.717, 16.491], [9.296, 8.042, 22.573], [8.571, 7.989, 18.693], [2.939, 4.543, 22.749], [2.539, 9.824, 20.992], [9.966, 9.505, 18.908], [8.119, 4.466, 16.922], [5.272, 1.54, 17.402], [-0.148, 3.753, 15.174], [5.636, 6.065, 17.7], [7.429, 9.714, 19.327], [0.571, 1.042, 23.646], [9.025, 0.819, 18.979], [0.384, 0.969, 15.167], [10.062, 6.605, 18.913], [2.816, 4.529, 19.079], [1.61, 2.789, 22.797], [0.57, 8.036, 23.644], [7.342, 6.165, 19.047], [1.503, 10.055, 19.079], [2.335, 8.14, 19.18], [0.412, 1.232, 19.64], [2.445, 2.812, 20.947], [10.385, 7.851, 14.993], [5.184, 1.828, 14.7], [8.208, 2.051, 15.287], [7.501, 1.072, 12.74], [9.001, 8.066, 16.712], [4.72, 0.073, 15.171], [7.698, 2.489, 10.58], [6.317, 4.395, 13.911], [8.357, 4.647, 14.75], [4.109, 6.321, 13.282], [2.166, 2.944, 16.835], [9.926, 2.194, 15.873], [6.482, 10.094, 15.197], [4.968, 5.376, 14.449], [5.613, 6.616, 15.616], [0.592, 3.759, 12.47], [7.865, 0.443, 14.364], [5.931, 2.586, 12.76], [2.034, 5.86, 11.645], [3.367, 7.838, 15.817]]}, "run_times": ["melt and quench of 2 cells with the learned potential PET-MAD, 64 runs (164 atoms): 1,967 to 5,320 s each on 4 vCPUs (AMD EPYC, Intel Xeon).", "r²SCAN relaxation, 128 runs (164 atoms): 101 to 835 s each on 16 vCPUs (AMD EPYC, Intel Xeon).", "HSE06 single point, 4 runs (164 atoms): 487 to 615 s each on 16 vCPUs (AMD EPYC)."]}